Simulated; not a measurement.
{"formula": "FeAl", "space_group": "P4/mmm", "property": "magnetocrystalline anisotropy and orbital moments", "method": {"name": "r²SCAN with spin–orbit coupling, in the projected form, by second variation, summed by tetrahedra", "program": "dft", "known_error": "On 20 ferromagnetic metals in our tests, given their measured structures and orders, it had the measured easy direction for 16 and the anisotropy constant within a factor of two for 10, but another order can reverse its sign. r²SCAN has no unique form for spins that can tilt. On 60 random magnets with small cells, in the DFT code but with smearing, older PAW data and coarser k-meshes, the spin–orbit part in its multicollinear form, which we trust less, differed from the projected form's by a median of 21%, and had the other sign for 6. In the projected form, second variation came within 10% of self-consistent runs for 56 of the 58 of those that had both."}, "notes": ["The remaining notes are on the crystal's structure and ground state.", "A real form can lie above another if it is made at high pressure or temperature. DFT can also misrank two forms, as r²SCAN puts rutile above anatase, and hcp Co above bcc.", "r²SCAN puts the magnetic metals Cr, Fe and Co too low in energy beside many of their compounds, so one that has been made can seem unstable, most of all where that element is among its competing phases.", "r²SCAN can give a metal moments that are too large, or that the real one lacks, and can choose the wrong order."], "values": {"anisotropy_constant_MJ_per_m3": -0.099, "anisotropy_energy_meV_per_magnetic_atom": -0.016, "easy_plane_at_right_angles_to": "c", "direction_is_clear_of_the_k_point_error": true, "orbital_moments_μB": {"spins along c": {"Fe": 0.053}, "spins along a": {"Fe": 0.058}}}, "structure": {"cell": {"a": 3.052, "c": 2.711}, "sites": [["Fe", "1a", 0, 0, 0], ["Al", "1d", 0.5, 0.5, 0.5]], "relaxed_in": "r²SCAN", "starting_structure": "a measured one from the Crystallography Open Database"}, "ground_state": {"method": "r²SCAN", "program": "dft", "energy_above_hull_meV_per_atom": 45, "magnetic_order": "antiferromagnetic"}, "notes_on_the_results": {"notes": ["In the calculated order, spins are parallel out to 2.71 Å, and opposed in all of the Fe–Fe pairs at 3.05 Å and in all at 4.08 Å. The real crystal's pattern can be another.", "Spin–orbit coupling is added to the collinear state by second variation. In r²SCAN the spin moments within atomic spheres are Fe ±2.28 μB.", "The spins lie in the plane at right angles to c. Along c they cost 0.0157 meV per magnetic atom more, so K = −0.099 MJ/m³, to within about 0.018 from the k-points and how they are summed.", "In meV per magnetic atom, the energy along a less that along c is made of −0.058 from spin–orbit coupling in second variation with smearing, −0.001 from removing the smearing and +0.044 from the dipolar fields between the atoms (without a sample's shape). Half the change in each element's spin–orbit energy is Fe −0.064, Al +0.005. That splits what two elements cause together equally between them, and would add up to the first part if second order were exact.", "Orbital moments are means over a site's atoms, projected on orthogonalised (Löwdin) atomic orbitals, in second variation, and positive where parallel to the atom's spin.", "The dipolar part is summed over the spin density of the run without spin–orbit coupling. It leaves out each atom's field on itself, taking an atom to be all the points that lie nearest to it. With touching spheres as the atoms, it would be +0.040 meV per magnetic atom, in place of +0.044.", "In its projected form, r²SCAN sees the spin density only along the direction that is being tested, so a tilt of the spins away from that direction has no exchange field.", "The finest k-mesh has 6,912 points. The directions' energies are summed on it by tetrahedra, which have no smearing but converge more slowly with the k-mesh. The density, the spin and orbital moments and the elements' shares have a Gaussian smearing of 0.1 eV. The PAW data and the cutoff, of 561 eV, are the defaults of the DFT code.", "The anisotropy is for 0 K, and includes the dipolar energy. We haven't tested the orbital moments against measurements. The anisotropy belongs to the distorted crystal, and can be quite different in space group Pm-3m, with which the relaxation began.", "The remaining notes are on the crystal's structure and ground state.", "The crystal's relaxation began in space group Pm-3m with 2 atoms in the primitive cell, and didn't keep that symmetry.", "Another structure of this formula, one built by analogy with a form of FeGa, in space group R-3m, lies 34 meV per atom below the crystal."]}, "run_times": {"this_property": ["r²SCAN single point (4 atoms, 864 k-points, spin-polarised): 17 s on 4 vCPUs (Intel Xeon).", "NumPy and SciPy, dipolar sum over the spin density: 2 s on 4 vCPUs (Intel Xeon).", "r²SCAN single point with force-theorem magnetic anisotropy, continued from the converged state (4 atoms, 864 k-points, 6,912-point k-mesh for the non-self-consistent bands, spin-polarised): 1.8 min on 4 vCPUs (Intel Xeon).", "Together these used 8.3 vCPU-minutes."]}}